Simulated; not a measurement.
{"formula": "GaTe", "space_group": "C2/m", "property": "sound speeds, the Debye temperature, and rough estimates of the thermal conductivity", "method": {"name": "Christoffel's equation for sound, starting from the crystal as relaxed in BLYP", "program": "dft", "in_general": "The elastic constants, from strained cells in the ground state's own method, give the speeds and the Debye temperature. Cahill's model gives the conductivity of a glass, and Slack's formula a rough one for the crystal, with no scattering calculated and the anharmonicity guessed from Poisson's ratio. In our test on 51 measured crystals, with r²SCAN's elastic constants, Slack's was typically off by a factor of 2.6, either way. The ground state's own program gives the stresses. Our own scripts fit the elastic constants to them, and apply the published formulas."}, "caution": "Some of these results are doubtful; see the notes after them.", "values": {"longitudinal_sound_speed_of_a_polycrystal_in_km/s": null, "shear_sound_speed_of_a_polycrystal_in_km/s": null, "Debye_mean_of_the_sound_speeds_in_km/s": null, "highest_sound_speed_in_any_direction_in_km/s": null, "lowest_sound_speed_in_any_direction_in_km/s": null, "acoustic_impedance_of_a_polycrystal_in_MRayl": null, "Debye_temperature_from_the_elastic_constants_in_K": null, "least_lattice_thermal_conductivity_at_300_K_by_Cahill's_model_in_W/(m_K)": null, "lattice_thermal_conductivity_at_300_K_by_Slack's_formula_in_W/(m_K)": null}, "structure": {"cell": {"a": 28.088, "b": 4.263, "c": 15.289, "beta": 130.51}, "sites": [["Ga", "4i", 0.0572, 0, 0.089], ["Ga", "4i", 0.2851, 0, 0.6738], ["Ga", "4i", 0.3467, 0, 0.6082], ["Te", "4i", 0.0714, 0, 0.2875], ["Te", "4i", 0.2925, 0, 0.3809], ["Te", "4i", 0.3786, 0, 0.9082]], "relaxed_in": "BLYP", "starting_structure": "a measured one from the Crystallography Open Database"}, "notes_on_the_results": {"notes": ["Sound, from the elastic constants by the DFT code's BLYP: there are no speeds to give.", "Elastic constants in GPa (atoms relaxed under strains of about 1%, x along a and y in the plane of a and b): C₁₁ = 0.4, C₁₂ = 0.5, C₁₃ = 2.8, C₂₂ = 31.9, C₂₃ = 4.7, C₃₃ = 21.6, C₄₄ = 8.7, C₅₅ = 2.8, C₆₆ = 1.2, C₁₅ = 0.9, C₂₅ = 1.6, C₃₅ = 7.6, C₄₆ = 3.1.", "Hill's mean would give a bulk modulus of 3.9 GPa and a shear modulus of 2.8 GPa. Those may be far off, and don't count as results, since a strain in the proportions ε₁ = 1, ε₃ = ε₅ = −0.1 costs too little to tell whether the crystal is mechanically stable."], "on_the_method": {"caveats": ["Its layers, chains or molecules are all but unbound in this functional, so its volume probably depends on where the relaxation stopped."]}}, "run_times": {"this_calculation": ["BLYP relaxation in a fixed cell for the elastic constants, 9 runs (12 atoms, 40 k-points): from 24 s (5 steps) to 2.1 min (4 steps) on 16 vCPUs (Intel Xeon), summing to 9.4 min."]}}